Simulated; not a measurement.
{"material": "amorphous Ge₃₄Se₆₆", "nominal_atomic_percent": {"Ge": 34.0, "Se": 66.0}, "how_its_cells_were_made": "A learned potential (a NEP) cooled 6 melts of about 100 atoms (starting temperature 1200 K) at 0.7 K/ps, under 0.3 GPa, and another, PET-MAD, annealed them. VASP, in r²SCAN+rVV10 without spin, then relaxed each glass's atoms and volume at 0 K. The melts were cooled under a load, which was chosen to bring six trial glasses near their measured densities. So fast a quench leaves more disorder than a real glass has, and the composition may really crystallise or unmix.", "cell": "Number 5 of 6. One cell's values scatter about the glass's.", "atoms_in_the_cell": {"Ge": 34, "Se": 66}, "structure": {"method": "A learned potential's quench, last relaxed in r²SCAN+rVV10 by our DFT code.", "cubic_cell_side_angstrom": 14.506, "positions_angstrom": {"Ge": [[13.6, 8.12, 1.73], [12.31, 4.31, 2.55], [5.18, 6.2, 4.31], [7.2, 6.0, 5.72], [14.1, 4.11, 10.29], [8.05, 12.94, 1.54], [6.18, 7.48, 8.55], [5.75, 13.66, 13.28], [12.19, 2.7, 8.26], [7.33, 10.63, 4.53], [10.48, 11.98, 4.08], [11.56, 10.02, 13.56], [4.79, 12.87, 4.53], [3.02, 7.31, 6.77], [0.65, 3.56, 1.03], [13.76, 10.62, 4.39], [13.33, 12.88, 12.38], [6.84, 0.8, 10.2], [0.8, 1.34, 12.84], [1.06, 13.16, 4.88], [7.13, 8.87, 11.04], [8.47, 2.31, 2.69], [2.18, 7.17, 14.26], [3.98, 9.23, 12.84], [6.72, 2.8, 12.85], [2.38, 12.54, 12.75], [1.82, 5.83, 3.29], [9.4, 3.88, 5.79], [13.96, 0.36, 9.66], [4.59, 0.37, 7.32], [6.92, 4.74, 1.41], [10.66, 8.31, 10.82], [0.26, 7.27, 8.23], [1.49, 0.31, 7.95]], "Se": [[4.54, 5.89, 7.95], [5.42, 9.5, 9.5], [3.09, 10.83, 11.28], [6.06, 12.06, 2.61], [9.51, 1.77, 4.72], [14.36, 7.3, 14.13], [6.1, 4.91, 13.71], [11.99, 0.41, 8.04], [4.01, 8.22, 4.82], [5.52, 11.35, 6.13], [5.49, 1.29, 14.21], [1.17, 5.86, 6.5], [11.14, 12.31, 13.12], [2.01, 8.9, 8.2], [13.07, 3.97, 0.15], [3.19, 7.11, 12.13], [2.73, 12.35, 3.43], [6.33, 9.21, 13.23], [9.09, 10.1, 10.57], [11.54, 9.96, 4.76], [3.18, 13.02, 7.74], [6.9, 0.4, 7.89], [7.47, 4.13, 7.16], [11.11, 7.02, 8.86], [6.23, 3.03, 2.92], [0.28, 3.77, 3.37], [7.41, 6.59, 10.37], [9.09, 5.71, 4.33], [9.23, 4.07, 1.22], [10.0, 6.88, 12.63], [0.65, 8.98, 3.4], [0.42, 11.9, 13.88], [8.69, 12.5, 5.45], [9.63, 11.26, 1.97], [0.0, 3.29, 8.11], [12.73, 10.24, 1.1], [11.99, 13.82, 4.1], [13.04, 0.68, 12.92], [2.32, 0.08, 11.53], [7.58, 8.1, 6.75], [7.75, 12.5, 13.75], [12.06, 6.75, 2.81], [13.79, 12.44, 10.11], [6.13, 6.85, 2.19], [9.07, 2.48, 12.68], [4.96, 0.65, 4.96], [12.68, 8.37, 7.78], [9.14, 1.02, 10.77], [0.24, 11.49, 6.35], [3.13, 9.2, 0.58], [5.75, 2.83, 10.7], [9.64, 8.68, 14.1], [1.65, 1.48, 0.57], [3.58, 4.47, 4.37], [5.68, 13.35, 10.94], [2.66, 5.06, 0.86], [0.18, 6.39, 10.43], [13.83, 12.76, 3.06], [3.97, 12.64, 14.5], [1.19, 3.51, 11.95], [11.83, 3.52, 10.51], [3.22, 2.04, 8.21], [9.04, 0.55, 1.25], [11.57, 4.29, 6.61], [0.95, 0.83, 5.55], [12.69, 9.21, 11.65]]}}, "density": {"method": "The volume that VASP's r²SCAN+rVV10 gave after the learned potential's quench.", "known_error": "It was about 4% under the measured density in 32 chalcogenide glasses and films.", "g_per_cm3": 4.18}, "thermal_conductivity": {"method": "Calculated by the harmonic theory of Allen and Feldman, in r²SCAN+rVV10 without spin, by our plane-wave PAW DFT code. That relaxed the cell's atoms again at its volume, to 0.003 eV/Å, and found its force constants by perturbation theory, at 300 eV and Γ. They were interpolated to 4×4×4 wavevectors, with the long-ranged forces of the Born charges. A mode's diffusivity sums its couplings to the others by the heat flux, and we gave that sum's delta function a Gaussian's standard deviation of 0.42 meV, which is four spacings of the lower half of the modes. The modes have Bose–Einstein statistics, and the structure is frozen at every temperature. Anharmonicity, the long free paths of sound waves, any electrons' heat and a film's interfaces are left out.", "known_error": "It usually reads low, and it failed its check on changes. For about 35 chalcogenide glasses and films at room temperature, it gave a median of about 0.75 of the measured value, and 0.6 to 1.15 for eight in ten. Most bulk selenides read about 0.7, as did Ge₂Sb₂Te₅, the best-measured film, while one laboratory's films and two Te-rich glasses mostly read high. It followed the changes among bulk Ge–Ga–Se glasses, but among like tellurides it did worse than assuming none. Other temperatures are unchecked, and many such glasses soften or crystallise below 600 K.", "at_300_k_w_per_m_k": 0.155, "along_x_y_and_z_at_300_k_w_per_m_k": [0.181, 0.133, 0.152], "by_temperature_w_per_m_k": {"100 K": 0.135, "150 K": 0.146, "200 K": 0.151, "250 K": 0.154, "300 K": 0.155, "400 K": 0.157, "500 K": 0.158, "600 K": 0.158}}, "dielectric_response": {"method": "Perturbation theory in r²SCAN+rVV10 by our DFT code, on one shifted k-point, with the ions' part from the harmonic modes at Γ. One soft mode can dominate that part in a cell.", "known_error": "These weren't checked against measurements, and defect levels in a quenched cell's gap can inflate them. In 99 chalcogenide cells the electronic constant was a median 6% above that of a method in VASP, and the static one 9%. In this cell, the program warned that the k-points may be too few for this response.", "electronic_dielectric_constant": 6.26, "static_dielectric_constant": 8.6, "mean_born_charges_e": {"Ge": 2.34, "Se": -1.21}}, "run_times": ["r²SCAN+rVV10 relaxation, perturbation theory with a field and Allen–Feldman sums in our DFT code (100 atoms): 970 s on 16 vCPUs (AMD EPYC)."]}